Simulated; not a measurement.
{"film": "amorphous InGaZnO₄ (cooled at 3 K/ps)", "defect": "one H in an oxygen vacancy", "series": "Single H atoms in oxygen vacancies in amorphous InGaZnO₄ (cooled at 3 K/ps), from site to site", "method": "Plane-wave PAW DFT in our DFT code, at the one k-point (¼, ¼, ¼) and at the film's own fixed lattice. r²SCAN found the structures, with the middle of a smooth cutoff at 330 eV in the searches and then at 540 eV. HSE06, DD-PBE0 and HISS are single points at those structures, at 510 eV. DD-PBE0 has 1/ε∞ = 0.275 of exact exchange, by the film's calculated ε∞, and HISS is a double range-separated hybrid. An even number of electrons was relaxed without spin, and then tested for a lower magnetic state in r²SCAN, but in the hybrids only at saddles with a narrow gap. \"HSE06, relaxed\" is no single point, but has each structure converged again in HSE06. At each charge DFT relaxed starting structures about the site, and for a full shell that stayed there a learned potential proposed more. The lowest form at the site was taken, which needn't be the lowest in the cell. Where hops were searched, it then settled, step by step, into any lower minimum that it reaches with its electrons kept, either over less than 0.2 eV or, if that minimum is no hop away, by a way no higher than its lowest hop. Values are for the settled form unless they say otherwise. Only forms with the H on metal were searched, and a hydroxyl beside trapped electrons may lie lower. Further electrons count as the defect's if a metal within 4.2 Å of the H has a good share of them, so their trap may be a new bond beside it. Some starts at −1 moved metals or an O by 1 to 3 Å to make room for one, and how fast such a form arises is unknown. The learned potential followed up only the first round of those starts, and only where that gave a new or lower form. A formation energy has the Fermi level at the conduction edge, counts O from ½O₂ and H from ½H₂ at rest, and has Kumagai and Oba's correction for a charge's images. A level (q/q′) is the Fermi level at which those charges tie. Levels are counted from the same method's conduction edge in the perfect cell, with its atoms at rest, so a negative one is in the gap and a positive one in the band. That edge is at Γ, from a 2×2×2 mesh. Electrons that spread over more than a quarter of the atoms are the band's, and give no value. Atoms' shares and charges, lengths and harmonic wavenumbers are r²SCAN's. A free energy adds the ideal gas and three modes for each atom that comes or goes, and no other change in the film's vibrations or edges. To see whether the glass itself had relaxed, each full shell's form was undone, with any missing O put back in the best of up to 25 holes. A form one hop away wasn't, and may include such a gain. It's the end of one of the lowest few hops, and others may end lower. In, Ga and Zn count as bonded to O within 2.65, 2.35 and 2.5 Å, and to H within 2.45, 2.2 and 2.25. A bond to O is broken or made if it passes that by 0.15 Å on both sides. Coordinates are in Å from the O, the vacant site, the H or the middle of two H.", "film's_making": "The film is modelled by 8 cubic, periodic and stoichiometric cells of 168 atoms, with no surface and no hydrogen of their own. A learned potential cooled each from a melt, at 3 K/ps from 1,900 to 700 K, at no pressure. r²SCAN relaxed the cells to zero pressure, though a cube keeps a shear stress of about 1 GPa, and aged them: it put a vacancy (neutral, and +2) or a proton at each O, or a hydride beside each metal atom, relaxed, undid that and relaxed again, and kept any form that was over 0.04 eV lower with no O–O or metal–metal bond. A wider search can still find lower ones. A sputtered or ALD film isn't made so, and its structure may differ.", "known_errors": "At 34 sites r²SCAN's search was repeated with twice the effort and another seed. Of their 60 forms, 49 kept their energy within 0.05 eV. Seven came out lower, by up to 0.4 eV (about 30% of r²SCAN's gap), and four higher, by up to 0.75. Forms in five compositions were relaxed again in cells eight times as large, in r²SCAN at the lower cutoff and with no new search. Some bare vacancies then gave their electrons to the band, and fell by 0.4 to 1.5 eV (30% of r²SCAN's gap or more), so the small cell can hold forms that a film wouldn't. They were all three neutral ones whose filled level lay within 0.3 eV of the conduction edge, three of 13 from there to 0.7, and seven of nine at +1 within 0.6, but none of 13 deeper forms. With electrons kept at the defect, 39 levels moved by 0.05 eV (root mean square; 4% of that gap), and 81 formation energies by 0.06, but 20 others, in which more than five atoms move over 0.5 Å, by 0.18 (15%). At the same structures, 16 r²SCAN levels differed in VASP by 0.04 eV, and 40 formation energies by 0.07 (root mean squares; 3 and 5% of the gap). From each method's conduction edge, 29 levels lay on average 0.57 eV higher in r²SCAN than in the RPA with G₀W₀'s edge, and 0.40 higher in HSE06 (19 and 14% of G₀W₀'s gap). DD-PBE0's and HISS's differed from the RPA's by 2 and 5% of it (root mean squares), though their gaps are 17% wider. Those tests were made before starts that rearrange the film were added at −1. With about twice the starts, that form's energy then stayed within 0.05 eV at 11 of 16 sites, fell at two, by up to 0.7 eV (about half of r²SCAN's gap), and rose at three, by up to 0.5. In cells eight times as large, 20 forms with two electrons trapped beside one H were relaxed again too. Five of the nine whose filled level lay over r²SCAN's conduction edge or within 0.3 eV of it gave them to the band, but none of 11 deeper ones. With their electrons kept, their levels moved by 0.05 eV (root mean square; 3% of r²SCAN's gap). ", "lab_check": "We found no measured thermodynamic level or formation energy of this defect in an amorphous film, so those and their trends with composition are unchecked. In crystalline ZnO, r²SCAN makes H on an O site a shallow donor, as is observed. Five of hydrogen's harmonic wavenumbers in crystalline ZnO and In₂O₃ were 5.3% from measured ones in r²SCAN (root mean square, with the stretches' anharmonicity taken out), which just misses our bar of 5%. This defect's two were 8% low and 5% high. HSE06's gap of amorphous InGaZnO₄ is 21% under measured ones, and DD-PBE0's and HISS's are 8 to 9% over.", "cell": {"atoms": "In24 Ga24 Zn24 O96", "side_Å": 12.85, "film's_density_g/cm³": 5.88}, "site": "cell 3, site 72 (InGaZn2), an O that was chosen at random, apart from its cell's others", "that_O_in_the_perfect_film": {"its_metals_(and_how_many_O_each_has)": "Ga at 1.88 Å (4 O), Zn at 2.02 Å (4 O), Zn at 2.10 Å (5 O), In at 2.29 Å (6 O)", "Bader_charge_e": -1.3, "electron's_potential_energy_over_the_mean_at_O_eV": -0.1, "atoms_within_3.5_Å_xyz": "O 0.00 0.00 0.00; Ga -0.05 1.74 0.72; Zn 1.02 0.22 -1.73; Zn -1.71 -1.06 -0.61; In 0.62 -1.18 1.86; O 0.46 1.29 2.51; O 2.45 -0.33 1.48; O -2.67 -0.65 0.96; O 2.35 -1.19 -1.30; O -1.65 2.48 0.30; O -0.79 -2.46 -1.56; O 1.41 2.78 0.29; O -0.12 -0.10 -3.27; O -3.00 0.30 -1.55; O -1.12 -1.58 2.90"}, "cell's_gap_eV": {"r²SCAN": 1.47, "HSE06": 2.58, "DD-PBE0": 3.52, "HISS": 3.5, "HSE06, relaxed": 2.67}, "calculated_static_permittivity_in_the_correction": 12.8, "charges": [{"charge": "+1", "starting_structures": "26", "hydrogen_is": "H on metal", "hydrogen": [{"nearest_O_Å": 2.616, "its_metals": "Ga at 1.65 Å (3 O), Zn at 1.71 Å (3 O)", "Bader_charge_e": -0.45}], "from_the_chosen_site_Å": 0.61, "film's_change": {"furthest_move": "Zn by 0.85 Å", "move_over_0.5_Å": "1 Zn and 2 O", "bonds_broken": "2 Zn–O", "bonds_made": "2 Zn–O"}, "atoms_within_3.5_Å_xyz": "H 0.00 0.00 0.00; Ga -0.18 1.29 1.02; Zn 0.90 -0.14 -1.45; O -2.06 -0.82 1.39; O 1.29 2.35 0.68; O -1.77 2.06 0.65; O 2.05 -0.80 1.76; O 2.13 -1.61 -0.94; Zn -2.17 -1.86 -0.13; O 0.26 0.79 2.83; O -0.27 -0.59 -2.92; O 1.55 1.61 -2.16; In 0.42 -1.70 2.59; O -0.98 -2.95 -1.14; O -3.15 -0.24 -1.15; In -2.07 0.47 -2.77", "H's_wavenumbers_cm⁻¹": [1683, 1006, 626], "formation_energy_eV": {"r²SCAN": 2.94, "HSE06": 3.04, "DD-PBE0": 3.47, "HISS": 3.68, "HSE06, relaxed": 3.05}, "of_which_the_images'_correction_in_r²SCAN_eV": 0.09, "to_add_for_a_free_energy_eV": {"note": "Those two gases can't be in equilibrium together. In H₂, water sets a far lower potential for O, which wasn't calculated."}}, {"charge": "0", "starting_structures": "13, of which 6 gave electrons to the conduction band and 1 trapped their charge elsewhere in the film", "hydrogen_is": "H on metal", "hydrogen": [{"nearest_O_Å": 2.452, "its_metals": "In at 1.77 Å (5 O)", "Bader_charge_e": -0.4}], "trapped_electrons": {"of_the_highest_filled_level": "Ga with 3 O has 24% (and gains 0.44 e), Zn with 3 O has 18% (and gains 0.23 e)", "closest_of_those_metals": "Ga–Zn at 2.84 Å, against 3.07 in the perfect film"}, "from_the_chosen_site_Å": 1.32, "film's_change": {"furthest_move": "O by 0.55 Å", "move_over_0.5_Å": "2 O", "bonds_broken": "1 Zn–O", "bonds_made": "1 Zn–O"}, "trapped_electrons'_Kohn–Sham_level_eV": {"r²SCAN": -0.26, "HSE06": -0.85, "DD-PBE0": -1.72, "HISS": -1.46, "HSE06, relaxed": -0.83}, "formation_energy_eV": {"r²SCAN": 4.78, "HSE06": 4.65, "DD-PBE0": 4.67, "HISS": 4.91, "HSE06, relaxed": 4.64}}, {"charge": "−1", "starting_structures": "116, of which 61 gave electrons to the conduction band, 5 went to another place or bonding and 2 trapped their charge elsewhere in the film", "hydrogen_is": "H on metal", "hydrogen": [{"nearest_O_Å": 2.745, "its_metals": "Ga at 1.64 Å (3 O), Zn at 1.70 Å (3 O)", "Bader_charge_e": -0.44}], "trapped_electrons": {"of_the_highest_filled_level": "Zn with 3 O has 21% (and gains 0.42 e), In with 4 O has 21% (and gains 0.66 e)", "closest_of_those_metals": "Zn–In at 2.49 Å, against 3.39 in the perfect film"}, "from_the_chosen_site_Å": 0.62, "film's_change": {"furthest_move": "Zn by 1.32 Å", "move_over_0.5_Å": "2 Zn, 4 O and 1 In", "bonds_broken": "1 In–O and 3 Zn–O", "bonds_made": "1 Zn–O"}, "atoms_within_3.5_Å_xyz": "H 0.00 0.00 0.00; Ga -0.17 1.33 0.94; Zn 0.96 -0.12 -1.40; O -2.37 -0.79 1.14; O 1.31 2.38 0.60; O -1.78 2.06 0.60; O 2.02 -0.81 1.79; O 2.21 -1.59 -0.96; O -0.24 -0.57 -2.83; O 0.29 0.96 2.74; O 1.60 1.60 -2.20; Zn -2.04 -2.58 0.55; O -0.93 -3.11 -0.97; In 0.48 -1.45 3.06; In -2.06 0.48 -2.70", "H's_wavenumbers_cm⁻¹": [1727, 1034, 616], "trapped_electrons'_Kohn–Sham_level_eV": {"r²SCAN": 0.0, "HSE06": -0.52, "DD-PBE0": -1.33, "HISS": -0.96, "HSE06, relaxed": -0.62}, "formation_energy_eV": {"r²SCAN": 4.68, "HSE06": 4.33, "DD-PBE0": 3.98, "HISS": 4.31, "HSE06, relaxed": 4.3}, "of_which_the_images'_correction_in_r²SCAN_eV": 0.1, "to_add_for_a_free_energy_eV": {"note": "Those two gases can't be in equilibrium together. In H₂, water sets a far lower potential for O, which wasn't calculated."}}], "level_(+1/−1)_from_the_conduction_edge_eV": {"r²SCAN": 0.87, "HSE06": 0.65, "DD-PBE0": 0.26, "HISS": 0.31, "HSE06, relaxed": 0.63}, "stable_charge_at_the_conduction_edge,_before_any_hop": {"r²SCAN": "+1", "HSE06": "+1", "DD-PBE0": "+1", "HISS": "+1", "HSE06, relaxed": "+1"}, "those_methods_agree_on_it": true, "formation_energy_of_this_site's_vacancy_with_no_H,_before_any_settling_elsewhere,_by_charge_eV": {"+2": {"r²SCAN": 3.26, "HSE06": 3.46, "DD-PBE0": 4.29, "HISS": 4.5, "HSE06, relaxed": 3.5}, "0": {"r²SCAN": 3.96, "HSE06": 3.84, "DD-PBE0": 3.91, "HISS": 4.29, "HSE06, relaxed": 3.82}}, "energy_of_filling_it_from_H₂,_for_each_H,_with_electrons_at_the_conduction_edge_eV": {"from charge 0 to +1": {"r²SCAN": -1.02, "HSE06": -0.8, "DD-PBE0": -0.43, "HISS": -0.61, "HSE06, relaxed": -0.77}, "from charge +2 to +1": {"r²SCAN": -0.32, "HSE06": -0.42, "DD-PBE0": -0.82, "HISS": -0.82, "HSE06, relaxed": -0.45}}, "notes": ["At charge 0, in r²SCAN, the highest filled level lies over the conduction edge or within 0.6 eV of it, so in a larger cell the band may take its electrons.", "At charge −1, in r²SCAN, the highest filled level lies over the conduction edge or within 0.3 eV of it, so in a larger cell the band may take its electrons.", "At charge −1, a start whose charge was trapped further off, and so doesn't count as this defect's, lay 0.3 eV lower in the search."], "note_on_the_runs": "A run of rough relaxations has up to four, with the time of all and the steps of the longest.", "run_times": ["rough r²SCAN relaxations of a search, in our DFT code, 21 runs (168 atoms): 49 to 748 s each on 8 vCPUs (AMD EPYC).", "relaxations with a learned potential, and not DFT, 2 runs (168 atoms): 5 to 6 s each on one shared H100.", "rough r²SCAN relaxations of a search, in our DFT code, 51 runs (168 atoms): 100 to 2,328 s each on 4 vCPUs (AMD EPYC, AMD EPYC 9755, Intel Xeon).", "r²SCAN relaxation and single point, in our DFT code, 5 runs (168 atoms): 168 to 686 s each on 8 vCPUs (AMD EPYC, AMD EPYC 9755).", "single points in HSE06, DD-PBE0, HISS, with the search for lower states, in our DFT code, 3 runs (168 atoms): 55 to 189 s each on one H100.", "HSE06 relaxation and single point, in our DFT code, 3 runs (168 atoms): 24 to 74 s each on one H100.", "single points in HSE06, DD-PBE0, HISS, with the search for lower states, in our DFT code, 2 runs (168 atoms): 37 to 41 s each on one H200.", "HSE06 relaxation and single point, in our DFT code, 2 runs (168 atoms): 23 to 24 s each on one H200.", "r²SCAN force constants by finite differences, in our DFT code, 3 runs (168 atoms): 225 to 326 s each on 8 vCPUs (AMD EPYC, AMD EPYC 9755).", "the molecule O₂ in each method, in our DFT code (2 atoms): 256 s on 8 vCPUs (AMD EPYC).", "the molecule H₂ in each method, in our DFT code (2 atoms): 149 s on 8 vCPUs (AMD EPYC).", "single points in r²SCAN, HSE06, DD-PBE0, HISS, with the search for lower states, in our DFT code (168 atoms): 117 s on one H200.", "single points in HSE06, with the search for lower states, in our DFT code (168 atoms): 40 s on one H200."]}